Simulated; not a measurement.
{"formula": "ScMn6Ga2Ge4", "space_group": "P-6m2", "property": "magnetic ground state among collinear orders", "method": {"name": "r²SCAN", "program": "dft", "known_error": "On metals of V to Ni other than oxides and halides in our tests, it told rightly whether a magnet has a net moment or is an antiferromagnet in 82 of 96, made strong magnets' net moments 14% too large on average, and gave moments to 13 of 22 that have no magnetic order. Its competing phases and elements may have used any of our builds. Put on one zero, their energies agreed within 0.13 meV per atom in nine of ten, but about one magnetic run in fifty ended in another state."}, "notes": ["The moments are spins alone, and a site's is that within a sphere whose radius is about 0.4 of its atom's shortest bond.", "A label such as Ga1 counts that element's sites, in the structure's order.", "Plain r²SCAN's moments in the antiferromagnetic metals that we tested were about right where the measured ones are large, but 1 to 2 μB too high where those are about 2 μB or less. Plain r²SCAN also gives moments, small or large, to many metals that have no magnetic order.", "r²SCAN's large moments on Mn made several metals' volumes over 5% too large in our tests."], "caution": "Some of these results are doubtful; see the notes after them.", "structure": {"cell": {"a": 5.211, "c": 8.235}, "sites": [["Sc", "1a", 0, 0, 0], ["Mn", "6n", 0.5017, 0.4983, 0.2493], ["Ga", "1c", "1/3", "2/3", 0], ["Ga", "1d", "1/3", "2/3", 0.5], ["Ge", "1e", "2/3", "1/3", 0], ["Ge", "1f", "2/3", "1/3", 0.5], ["Ge", "2g", 0, 0, 0.3404]], "relaxed_in": "r²SCAN", "starting_structure": "a calculated one, made by putting other elements into a structure from the Materials Project or the Crystallography Open Database and relaxing it with the learned potential PET-OMat"}, "values": {"magnetic_order": "antiferromagnetic", "kind_of_order_is_decided_in_this_method": true, "net_moment_μB_per_formula_unit": 0.0, "site_moments_μB": {"Sc": [0.06, -0.06], "Mn": [3.23, -3.23, 2.89, -2.89], "Ga1": [0.11, -0.11], "Ga2": [0.11, -0.11], "Ge1": [0.05, -0.05], "Ge2": [0.08, -0.08], "Ge3": [0.06, -0.06]}, "list_of_orders": [{"order": "the ground state's order (spins opposed in 2/3 of the Mn–Mn pairs at 2.58 Å, none at 2.63 Å, none at 4.11 Å and none at 4.13 Å)", "energy_meV_per_magnetic_atom": -26}, {"order": "spins opposed in 2/3 of the Mn–Mn pairs at 2.58 Å, none at 2.63 Å, all at 4.11 Å and none at 4.13 Å", "energy_meV_per_magnetic_atom": -12.5}, {"order": "parallel spins", "energy_meV_per_magnetic_atom": 0}, {"order": "spins opposed in none of the Mn–Mn pairs at 2.58 Å, none at 2.63 Å, all at 4.11 Å and none at 4.13 Å", "energy_meV_per_magnetic_atom": 8.5}]}, "ground_state": {"method": "r²SCAN", "program": "dft", "energy_above_hull_meV_per_atom": 43}, "notes_on_the_results": {"notes": ["By their coarse meshes of k-points, the list's energies can be several meV off.", "Spins are opposed in 2/3 of the Mn–Mn pairs at 2.58 Å and in none at 2.63 Å. The spins form (100) layers 2.3 Å apart, two up and two down.", "This is the lowest state found from 28 collinear starts. The list's distances and energies, per Mn, are from rougher runs with fewer k-points, on one structure close to the final one. With the two compared states relaxed and with the full k-points, this state lies 14.4 meV per Mn below parallel spins. The list leaves out further states, from +34 up.", "By our own fit to the orders' energies, the couplings compete. So a non-collinear order, which this search leaves out, may be lower.", "In its magnetic order, a distortion shifts atoms by up to 0.08 Å, which is averaged out in the structure that is given."]}}